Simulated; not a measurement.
{"formula": "Ag2BiAlSe4", "space_group": "Pmn2_1", "property": "band gap", "method": {"name": "HSE06, without phonons or spin–orbit coupling, but for the values that name the coupling", "program": "dft", "known_error": "In our tests on 56 compounds of Tl, Pb or Bi, HSE06 without spin–orbit coupling missed the measured gap by 0.5 eV on average, and was usually too wide."}, "notes": ["HSE06's band edges were sought on its k-mesh, at points where the ground state's bands lie at or near their edges, and where its own levels pointed to a narrower gap. So a place that symmetry doesn't fix is usually taken from those bands, and is only rough.", "The change that spin–orbit coupling makes to the gap is from HSE06 made self-consistent with it.", "In our tests on 16 gaps under 4 eV, HSE06 with the coupling was 0.2 eV narrower than measured on average, and it can be 1 eV narrower in an ionic crystal.", "Coordinates of k are in the reciprocal axes of the conventional cell."], "values": {"band_gap_eV": 1.46, "gap_type": "indirect", "valence_top_at": "zone-boundary point k = (0.5, 0.5, 0.5)", "conduction_bottom_at": "near k = (0.01, 0.5, 0.42)", "least_direct_gap_eV": 1.84, "least_direct_gap_at": "near k = (0.01, 0.5, 0.42)", "band_gap_with_spin_orbit_eV": 1.21, "least_direct_gap_with_spin_orbit_eV": 1.38}, "structure": {"cell": {"a": 9.339, "b": 6.936, "c": 6.619}, "sites": [["Ag", "4b", 0.2531, 0.1942, 0], ["Bi", "2a", 0, 0.2884, 0.4746], ["Al", "2a", 0, 0.6617, 0.9967], ["Se", "2a", 0, 0.3329, 0.8878], ["Se", "2a", 0, 0.6659, 0.3635], ["Se", "4b", 0.2088, 0.8247, 0.8923]], "relaxed_in": "r²SCAN+rVV10", "starting_structure": "a calculated one from the Alexandria database"}, "ground_state": {"method": "r²SCAN+rVV10", "program": "dft", "energy_above_hull_meV_per_atom": 83, "band_gap_eV": 1.06, "band_gap_with_spin_orbit_eV": 0.85, "magnetic_order": "none"}, "run_times": {"this_property": ["HSE06 single point with band energies (16 atoms, 32 k-points, bands at 3 k-points): 46 s on 32 vCPUs (AMD EPYC).", "HSE06 single point with band energies (16 atoms, 8 k-points, bands at 4 k-points): 30 s on 16 vCPUs (AMD EPYC).", "HSE06+SOC single point with band energies (16 atoms, 8 k-points, bands at 4 k-points): 2.8 min on 32 vCPUs (AMD EPYC).", "Together these used 2.0 vCPU-hours."]}}